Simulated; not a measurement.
{"formula": "LaSi3N5", "space_group": "P2_12_12_1", "property": "band gap under pressure", "method": {"name": "r²SCAN, from cells of slightly less and more volume with the shape and atoms relaxed, at 0 K", "program": "dft", "known_error": "In our tests of r²SCAN on nine mostly stiff crystals without moments, the gap's dE/d ln V was on average 1.0 eV from the measured one and its dE/dP 7 meV per GPa, though a soft crystal's error per GPa can be many times that."}, "notes": ["The remaining notes are on the crystal's structure and ground state.", "The gap in r²SCAN is typically 20 to 30% too narrow, by our tests."], "caution": "Some of these results are doubtful; see the notes after them.", "values": {"gap_slope_with_pressure_meV_per_GPa": 16.6, "gap_slope_with_log_volume_eV": -2.89, "least_direct_gap_slope_with_log_volume_eV": null, "hydrostatic_bulk_modulus_GPa": 174}, "structure": {"cell": {"a": 4.813, "b": 7.849, "c": 11.308}, "sites": [["La", "4a", 0.0033, 0.0592, 0.1686], ["Si", "4a", 0.0092, 0.1624, 0.8404], ["Si", "4a", 0.0194, 0.2935, 0.5834], ["Si", "4a", 0.0184, 0.4676, 0.0414], ["N", "4a", 0.0387, 0.3421, 0.9218], ["N", "4a", 0.158, 0.2071, 0.7068], ["N", "4a", 0.1673, 0.3896, 0.1667], ["N", "4a", 0.1793, 0.9826, 0.9081], ["N", "4a", 0.1963, 0.6517, 0.9924]], "relaxed_in": "r²SCAN", "starting_structure": "a calculated one from the Materials Project"}, "ground_state": {"method": "r²SCAN", "program": "dft", "energy_above_hull_meV_per_atom": 0, "band_gap_eV": 3.7, "magnetic_order": "none"}, "notes_on_the_results": {"notes": ["With 2% less and more volume (steps of 0.02 in ln V), and the shape and atoms relaxed, the pressure changes by +3.57 and −3.40 GPa, which is a bulk modulus of 174 GPa. Each 1% of volume changes a by 0.25%, b by 0.25% and c by 0.50%.", "The r²SCAN gap changes by +56 meV when squeezed and by −60 meV when stretched, so dE/d ln V is −2.89 eV and dE/dP is 16.6 meV per GPa.", "The least direct gap changes by +79 meV when squeezed and by −110 meV when stretched. Those make no single slope. The squeezed side alone gives a dE/d ln V of −3.97 eV and the stretched side −5.48, and neither counts as a result."]}, "run_times": {"this_property": ["r²SCAN relaxation in a fixed cell, 6 runs (36 atoms, 96 k-points): from 32 s (5 steps) to 66 s (6 steps) on 16 vCPUs, summing to 4.2 min.", "r²SCAN single point with band energies, 3 runs (36 atoms, 24 k-points, bands at 29 k-points): 16 to 23 s each on 16 vCPUs, summing to 55 s.", "Together these used 83 vCPU-minutes."]}}